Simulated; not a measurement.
{"material": "amorphous Hf₄₅Sr₂₂Ta₂₂Ti₁₁ oxide", "family": "amorphous high-κ oxides", "design": {"base": "Hf", "second": "Ti", "second_percent": 11, "third": "Ta", "third_percent": 22, "fourth": "Sr", "fourth_percent": 22, "nitrogen": 0}, "nominal_atomic_percent": {"Hf": 15.57, "O": 65.4, "Sr": 7.61, "Ta": 7.61, "Ti": 3.81}, "method": "One cell of this glass, which learned potentials quenched from the melt and DFT then relaxed. One cell's values scatter about the glass's. Springs kept the hot anions from pairing. So fast a quench leaves more disorder than a real glass has, and the composition may really crystallise or unmix. VASP then calculated the cells in r²SCAN+rVV10 at one k-point, without spin. A cell counts as relaxed if no force is over 0.15 eV/Å. A learned potential proposes how the ions follow a strain or a field, and directions in which it slides are pinned. That can leave one cell's modulus a fifth too high. The moduli are Voigt's averages, an upper bound. Neighbours are counted within 1.32 times the cation's usual distance to its three nearest anions, and their means are over the cations. The mean bond length averages each kind of bond's median. The formation energy is from the elements' crystals and molecules, whose runs had their own cutoff and k-meshes, with no correction. The electrons' responses are plain r²SCAN's. The spectrum is of independent electrons on a finer mesh, with the empty bands raised by HSE06's shift. Tauc's line is fitted where α is 30,000 to 200,000 per cm, and no gap is given where it ends well below the cells' lowest transitions. The index is at 633 nm, from ε∞ in a finite field, with that spectrum's dispersion.", "check_against_measurements": {"summary": "Against measurements on dense films and bulk glasses of oxides and oxynitrides, this method's mean error, and its root-mean-square error in a change, were: density 1% low and 5% (45 cases); Young's modulus 18% low and 21% (29 cases); index 1% high and 3% (34 cases); dielectric constant κ 3% low and 37% (76 cases); Tauc gap 13% low and 23% (31 cases, and 1 with no value). Over amorphous materials of all sorts, they were 1% high and 2% for 50 bond lengths, and 1% high and 13% for 53 coordination numbers. No formation energy or thermal conductivity was compared.", "properties": {"density": {"bar": "met", "least_change_taken_as_resolved": "12%"}, "Young's modulus": {"bar": "missed, with an error in a change of 21% (23% among films), against a bar of 11% and 64% for predicting no change", "least_change_taken_as_resolved": "26%"}, "refractive index": {"bar": "missed, with an error in a change of 4.1% among films, against a bar of 3.5% and 19% for predicting no change", "least_change_taken_as_resolved": "7%"}, "dielectric constant κ": {"bar": "missed, with an error in a change of 37% (45% among films), against a bar of 15% and 90% for predicting no change", "least_change_taken_as_resolved": "57%"}, "Tauc gap": {"bar": "missed, with an error in a change of 23%, against a bar of 9% and 39% for predicting no change", "least_change_taken_as_resolved": "26%"}, "mean bond length": {"bar": "missed, with an error in a change of 2.7% among films, against a bar of 2% and 22% for predicting no change", "least_change_taken_as_resolved": "4%"}, "mean coordination number": {"bar": "missed, with an error in a change of 13% (15% among films), against a bar of 10% and 69% for predicting no change", "least_change_taken_as_resolved": "17%"}}}, "atoms_in_the_cell": {"Hf": 16, "O": 68, "Sr": 8, "Ta": 8, "Ti": 4}, "density_g_per_cm3": 7.562, "youngs_modulus_gpa": 108.32, "mean_coordination": 6.333, "mean_bond_length_angstrom": 2.187, "formation_energy_ev_per_atom": -3.492, "static_dielectric_constant": 18.423, "refractive_index": 2.053, "tauc_gap_ev": 4.378, "bulk_modulus_gpa": 99.595, "shear_modulus_gpa": 41.07, "electronic_dielectric_constant": 4.074, "hse06_gap_between_levels_at_gamma_ev": 4.504, "failures": [], "structure_from_the_learned_potential": {"cubic_cell_side_angstrom": 11.147, "positions_angstrom": {"Hf": [[1.195, 3.428, 9.516], [7.392, 1.887, 6.376], [6.425, 1.123, 9.596], [11.054, 9.471, 1.285], [1.626, 1.113, 1.495], [3.245, 0.581, 8.819], [3.594, 6.699, 4.942], [7.762, 7.401, 1.662], [9.888, 6.482, 10.455], [6.798, 5.131, 10.408], [10.567, 6.875, 3.4], [9.418, 0.54, 3.594], [2.381, 9.849, 3.552], [4.447, 3.029, 0.164], [8.908, 4.063, 8.481], [6.814, 5.082, 5.92]], "O": [[4.236, 6.952, 8.939], [4.996, 5.908, 6.088], [5.919, 0.454, 0.554], [7.739, 6.855, 6.275], [6.381, 9.129, 5.22], [4.84, 4.827, 10.434], [11.097, 10.095, 7.769], [3.915, 10.331, 4.876], [3.887, 0.603, 6.936], [6.329, 0.697, 5.089], [3.733, 5.135, 3.586], [9.958, 5.426, 4.694], [9.968, 5.74, 8.573], [6.492, 0.349, 7.593], [0.82, 5.416, 2.675], [9.141, 9.901, 4.288], [2.57, 3.638, 11.033], [7.981, 2.109, 8.428], [0.362, 7.911, 11.112], [4.38, 10.142, 2.348], [8.698, 9.426, 6.744], [6.467, 8.945, 1.112], [3.873, 8.757, 0.294], [2.734, 7.773, 6.406], [3.43, 8.023, 3.455], [1.646, 3.089, 2.413], [6.669, 4.803, 3.988], [0.555, 8.477, 2.941], [10.428, 7.958, 5.379], [3.099, 2.955, 4.994], [6.6, 2.919, 10.742], [5.019, 9.158, 7.478], [9.704, 6.527, 1.511], [1.706, 1.778, 8.458], [9.895, 8.23, 9.189], [0.407, 3.286, 4.935], [6.057, 7.261, 2.982], [1.906, 10.182, 1.543], [6.975, 5.004, 8.381], [6.974, 5.476, 1.343], [0.098, 10.428, 10.602], [0.263, 5.04, 10.967], [1.856, 5.69, 5.152], [2.175, 0.718, 3.458], [7.846, 7.014, 10.609], [8.763, 4.511, 10.513], [2.552, 0.409, 10.757], [10.294, 0.596, 5.58], [1.146, 9.962, 5.198], [7.919, 10.896, 10.221], [8.583, 7.513, 3.541], [0.256, 2.359, 0.395], [4.867, 10.709, 9.746], [3.683, 1.439, 1.37], [1.967, 4.746, 8.386], [1.565, 7.529, 8.807], [9.001, 9.244, 1.228], [6.031, 3.226, 6.407], [10.87, 0.257, 2.256], [8.66, 3.805, 6.351], [4.551, 2.122, 9.393], [5.228, 3.565, 1.991], [8.042, 0.586, 2.12], [2.39, 9.825, 8.744], [10.549, 3.018, 8.715], [8.51, 2.211, 4.406], [4.349, 6.442, 1.439], [9.913, 3.561, 2.6]], "Sr": [[1.617, 1.248, 5.886], [2.717, 6.306, 10.797], [0.485, 6.271, 6.99], [7.656, 3.062, 1.854], [4.328, 4.399, 8.0], [10.02, 0.795, 9.191], [7.387, 8.665, 8.699], [4.577, 1.496, 3.565]], "Ta": [[2.097, 4.134, 4.053], [0.458, 8.996, 9.37], [5.26, 10.599, 6.125], [4.082, 10.659, 0.453], [0.191, 4.005, 1.443], [8.054, 8.382, 5.242], [10.558, 9.844, 5.94], [3.413, 8.294, 8.058]], "Ti": [[7.507, 10.506, 0.854], [5.457, 5.349, 2.553], [4.715, 8.201, 1.985], [9.814, 3.679, 4.692]]}}, "structure_relaxed_by_dft": {"cubic_cell_side_angstrom": 11.133, "positions_angstrom": {"Hf": [[1.179, 3.43, 9.5], [7.381, 1.887, 6.362], [6.429, 1.122, 9.578], [11.046, 9.475, 1.276], [1.62, 1.134, 1.479], [3.242, 0.583, 8.804], [3.587, 6.698, 4.933], [7.756, 7.377, 1.655], [9.876, 6.474, 10.438], [6.782, 5.117, 10.404], [10.565, 6.867, 3.393], [9.412, 0.549, 3.59], [2.38, 9.845, 3.542], [4.446, 3.004, 0.165], [8.89, 4.058, 8.472], [6.801, 5.075, 5.922]], "O": [[4.264, 6.938, 8.948], [4.99, 5.904, 6.083], [5.906, 0.457, 0.563], [7.738, 6.841, 6.274], [6.386, 9.123, 5.196], [4.818, 4.801, 10.428], [11.091, 10.072, 7.76], [3.907, 10.315, 4.867], [3.88, 0.609, 6.92], [6.325, 0.698, 5.076], [3.729, 5.132, 3.581], [9.95, 5.43, 4.697], [9.96, 5.728, 8.556], [6.477, 0.349, 7.579], [0.831, 5.419, 2.654], [9.145, 9.89, 4.275], [2.555, 3.596, 11.024], [7.964, 2.104, 8.415], [0.371, 7.905, 11.104], [4.38, 10.125, 2.353], [8.688, 9.405, 6.739], [6.465, 8.931, 1.12], [3.875, 8.738, 0.292], [2.737, 7.755, 6.407], [3.413, 8.011, 3.44], [1.619, 3.094, 2.408], [6.68, 4.793, 3.986], [0.555, 8.478, 2.927], [10.417, 7.948, 5.355], [3.085, 2.97, 5.003], [6.596, 2.917, 10.734], [5.018, 9.132, 7.452], [9.7, 6.493, 1.498], [1.705, 1.781, 8.44], [9.884, 8.216, 9.178], [0.398, 3.297, 4.932], [6.054, 7.244, 2.986], [1.924, 10.185, 1.523], [6.962, 5.0, 8.373], [6.969, 5.454, 1.343], [0.11, 10.431, 10.588], [0.274, 5.043, 10.921], [1.831, 5.714, 5.115], [2.164, 0.728, 3.451], [7.828, 7.003, 10.601], [8.756, 4.51, 10.502], [2.551, 0.443, 10.74], [10.273, 0.606, 5.58], [1.15, 9.954, 5.19], [7.908, 10.88, 10.208], [8.584, 7.499, 3.524], [0.236, 2.372, 0.385], [4.858, 10.686, 9.734], [3.681, 1.43, 1.383], [1.961, 4.74, 8.357], [1.582, 7.508, 8.809], [8.998, 9.222, 1.216], [6.011, 3.221, 6.404], [10.86, 0.267, 2.245], [8.637, 3.8, 6.35], [4.56, 2.109, 9.377], [5.213, 3.549, 1.992], [8.029, 0.577, 2.127], [2.393, 9.813, 8.747], [10.523, 2.999, 8.709], [8.489, 2.207, 4.408], [4.361, 6.432, 1.442], [9.889, 3.57, 2.613]], "Sr": [[1.609, 1.259, 5.883], [2.728, 6.289, 10.809], [0.477, 6.267, 6.975], [7.634, 3.051, 1.877], [4.32, 4.374, 7.987], [10.0, 0.772, 9.142], [7.353, 8.625, 8.684], [4.563, 1.513, 3.58]], "Ta": [[2.081, 4.139, 4.04], [0.47, 8.981, 9.365], [5.258, 10.582, 6.117], [4.067, 10.648, 0.46], [0.167, 4.022, 1.428], [8.058, 8.362, 5.228], [10.545, 9.835, 5.927], [3.414, 8.27, 8.068]], "Ti": [[7.501, 10.484, 0.858], [5.448, 5.334, 2.562], [4.716, 8.198, 1.993], [9.787, 3.686, 4.692]]}}, "run_times": ["melt and quench on the learned potential PET-MAD-S 1.6 (with VASP's single points, to correct its pressure), 6 runs (101 to 104 atoms): 8,301 to 12,573 s each on 4 vCPUs (AMD EPYC).", "r²SCAN+rVV10 relaxation in VASP, 6 runs (101 to 104 atoms): 676 to 2,607 s each on 16 vCPUs (AMD EPYC).", "r²SCAN response to a field in VASP, 4 runs (102 to 104 atoms): 1,795 to 2,273 s each on 16 vCPUs (AMD EPYC, Intel Xeon).", "r²SCAN+rVV10 force constants in VASP, 4 runs (102 to 104 atoms): 958 to 1,618 s each on 16 vCPUs (AMD EPYC).", "r²SCAN+rVV10 elastic constants in VASP, 6 runs (101 to 104 atoms): 1,257 to 3,030 s each on 16 vCPUs (AMD EPYC, Intel Xeon).", "HSE06 levels in VASP, 4 runs (102 to 104 atoms): 266 to 382 s each on 16 vCPUs (AMD EPYC).", "r²SCAN optical spectrum in VASP, 4 runs (102 to 104 atoms): 720 to 1,767 s each on 16 vCPUs (AMD EPYC, Intel Xeon)."]}